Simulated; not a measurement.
{"subject": "Segregation of Ni to the coincidence interface of Ir(111) with Ti-terminated TiN(111)", "series": ["Guests at the coincidence interface of Ir(111) with Ti-terminated TiN(111), in which the guest changes", "Ni at the interfaces of Ir (fcc), in which the other material or the faces that meet changes"], "method": "Plane-wave PAW r²SCAN, at a cutoff of 570 eV, with no spin–orbit coupling, zero-point energy or entropy. The periodic cell has 187 sites and one guest for every 1.02 nm² of the interface, 10.9 Å from its images. Its size is fixed, and its second interface, whose atoms are held, is 13.4 Å away across the Ir. The learned potential PET-MAD proposed forms at the interface from 27 starts. r²SCAN relaxed 7 of those forms, mostly the likeliest to be lowest. The perfect crystal, in a cell of 108 sites, was searched likewise. The starts had the guest both on sites and in holes, and an atom that it replaces goes to the perfect crystal. A guest beside a vacancy wasn't tried, and a large one may lie lower there. Nor was it tried on the sites of the TiN or inside that, where it may lie lower. Relaxations ran to 0.015 eV/Å, looser than the program's default, on 4 k-points with a Gaussian smearing of 0.25 eV. Each energy is a single point on 25 k-points, at a smearing of 0.15 eV, with a search for lower electronic states, extrapolated to no smearing. In those the program solves a few k-points and interpolates to the rest, which isn't its default, and the search's trials take a coarser mesh. The other cells' meshes are about as dense. The other methods are such single points on r²SCAN's lowest structures, scaled to their own volume of Ir: PBEsol (480 eV, lengths × 0.9959) and RPBE (480 eV, lengths × 1.011). Neighbours are an element's atoms up to 1.25 times as far as its nearest. A segregation energy is a form's energy less that of the guest's lowest form in the perfect crystal, so a negative one means that the interface binds it. Whether the guest would dissolve or precipitate isn't tested.", "known_errors": "In our tests on 6 cases at interfaces, twice the area moved the lowest segregation energy by 0.04 eV on average (8% of the mean size, and at most 0.11 eV), and the change in the work of separation by 0.07 eV on average (8% of the mean size, and at most 0.18 eV). Harder searches on other potentials found a form over 0.05 eV lower, in the bulk or at the interface, in none of 20 random cases, and on the faces in 4 of 20. None of those tests had a compound wire or SiO2. ", "lab_check": "Too few measurements could be compared to pass or fail our segregation energies at interfaces. Against the only one, a loosely measured enthalpy at Al's interface with Al₂O₃, r²SCAN bound the guest too weakly, by 57% of the measured size.", "clean_interface": {"method": "r²SCAN", "surface_cells_of_wire_and_partner": [16, 13], "angle_between_their_shortest_lattice_vectors_deg": 13.9, "wire_strain_percent": 0, "partner_principal_strains_percent": [0.8, 0.8], "wire_thickness_A": 13.4, "partner_thickness_A": 9.4, "wire_atoms_in_a_full_layer": 16, "wire_atoms_added_at_the_interface": 0, "wires_outer_layers": [{"atoms": 16, "spacing_from_the_partners_first_layer_A": 2.2}], "pairs_across_the_interface": {"Ir-N": {"shortest_A": 3.36}, "Ir-Ti": {"shortest_A": 2.41, "within_3.61_A": {"pairs_per_nm2": 46.9, "mean_A": 2.88}}}, "work_of_separation_J_m2": 5.85, "work_of_parting_one_layer_within_the_wire_J_m2": 3.65, "found_by": "learned potentials' searches over translations and the number of the wire's atoms, with the lowest forms relaxed in r²SCAN. The orientation and termination were chosen, and the interface was kept sharp."}, "in_the_perfect_crystal": [{"form": "in place of Ir", "r²SCAN": {"site_without_the_guest": {"neighbours": "12 Ir at a mean 2.72 Å", "Voronoi_volume_A3": 14.2}, "guest_to_neighbours_A": {"Ir": [2.7, 2.7, 2.7, 2.7, 2.7, 2.7, 2.7, 2.7, 2.7, 2.7, 2.7, 2.7]}, "guest_Voronoi_volume_A3": 14.0, "largest_move_of_the_host_A": 0.02, "guest_Bader_charge_e": 0.38, "guest_Hirshfeld_moment_muB": 0.62}, "PBEsol": {"guest_Hirshfeld_moment_muB": 0.0}, "RPBE": {"guest_Hirshfeld_moment_muB": 0.0}}], "at_the_interface": [{"form": "in place of Ir, 3.4 Å from the plane (the tightest site)", "such_places_per_nm2": 0.98, "r²SCAN": {"site_without_the_guest": {"neighbours": "12 Ir at a mean 2.71 Å", "Voronoi_volume_A3": 14.0}, "guest_to_neighbours_A": {"Ir": [2.62, 2.62, 2.63, 2.65, 2.66, 2.66, 2.72, 2.73, 2.73, 2.75, 2.75, 2.75]}, "guest_Voronoi_volume_A3": 13.7, "largest_move_of_the_host_A": 0.08, "guest_Bader_charge_e": 0.33, "guest_Hirshfeld_moment_muB": 0.0, "segregation_energy_eV": -0.25}, "PBEsol": {"guest_Hirshfeld_moment_muB": 0.0}, "RPBE": {"guest_Hirshfeld_moment_muB": 0.0}}, {"form": "in place of Ir, 1.2 Å from the plane", "such_places_per_nm2": 2.93, "r²SCAN": {"site_without_the_guest": {"neighbours": "1 Ti at a mean 2.41 Å and 9 Ir at a mean 2.70 Å", "Voronoi_volume_A3": 14.5}, "guest_to_neighbours_A": {"Ti": [2.38], "Ir": [2.58, 2.61, 2.61, 2.65, 2.67, 2.7, 2.7, 2.71, 2.72]}, "guest_Voronoi_volume_A3": 13.9, "largest_move_of_the_host_A": 0.11, "guest_Bader_charge_e": 0.05, "guest_Hirshfeld_moment_muB": 0.0, "segregation_energy_eV": -0.21}}, {"form": "in place of Ir, 3.4 Å from the plane", "such_places_per_nm2": 2.93, "r²SCAN": {"site_without_the_guest": {"neighbours": "12 Ir at a mean 2.72 Å", "Voronoi_volume_A3": 14.3}, "guest_to_neighbours_A": {"Ir": [2.62, 2.62, 2.66, 2.67, 2.68, 2.7, 2.73, 2.74, 2.74, 2.76, 2.76, 2.81]}, "guest_Voronoi_volume_A3": 14.0, "largest_move_of_the_host_A": 0.09, "guest_Bader_charge_e": 0.35, "guest_Hirshfeld_moment_muB": 0.36, "segregation_energy_eV": -0.15}}, {"form": "in place of Ir, 3.4 Å from the plane", "such_places_per_nm2": 2.93, "r²SCAN": {"site_without_the_guest": {"neighbours": "12 Ir at a mean 2.72 Å", "Voronoi_volume_A3": 14.3}, "guest_to_neighbours_A": {"Ir": [2.64, 2.65, 2.66, 2.69, 2.69, 2.7, 2.72, 2.73, 2.73, 2.74, 2.75, 2.76]}, "guest_Voronoi_volume_A3": 14.0, "largest_move_of_the_host_A": 0.1, "guest_Bader_charge_e": 0.35, "guest_Hirshfeld_moment_muB": 0.38, "segregation_energy_eV": -0.13}}, {"form": "in place of Ir, 3.4 Å from the plane", "such_places_per_nm2": 2.93, "r²SCAN": {"site_without_the_guest": {"neighbours": "12 Ir at a mean 2.73 Å", "Voronoi_volume_A3": 14.3}, "guest_to_neighbours_A": {"Ir": [2.67, 2.67, 2.68, 2.69, 2.69, 2.7, 2.7, 2.72, 2.72, 2.73, 2.79, 2.8]}, "guest_Voronoi_volume_A3": 14.1, "largest_move_of_the_host_A": 0.05, "guest_Bader_charge_e": 0.37, "guest_Hirshfeld_moment_muB": 0.57, "segregation_energy_eV": -0.11}}, {"form": "in place of Ir, 3.4 Å from the plane", "such_places_per_nm2": 2.93, "r²SCAN": {"site_without_the_guest": {"neighbours": "12 Ir at a mean 2.73 Å", "Voronoi_volume_A3": 14.4}, "guest_to_neighbours_A": {"Ir": [2.68, 2.68, 2.69, 2.69, 2.69, 2.7, 2.71, 2.71, 2.72, 2.76, 2.79, 2.82]}, "guest_Voronoi_volume_A3": 14.2, "largest_move_of_the_host_A": 0.06, "guest_Bader_charge_e": 0.37, "guest_Hirshfeld_moment_muB": 0.57, "segregation_energy_eV": -0.06}}, {"form": "in place of Ir, 1.1 Å from the plane (the roomiest site)", "such_places_per_nm2": 2.93, "r²SCAN": {"site_without_the_guest": {"neighbours": "2 Ti at a mean 2.67 Å, 9 Ir at a mean 2.74 Å and 3 N at a mean 3.92 Å", "Voronoi_volume_A3": 14.8}, "guest_to_neighbours_A": {"Ti": [2.56, 2.89], "Ir": [2.64, 2.66, 2.66, 2.69, 2.7, 2.71, 2.74, 2.77, 2.78], "N": [3.49, 4.14, 4.31]}, "guest_Voronoi_volume_A3": 14.5, "largest_move_of_the_host_A": 0.05, "guest_Bader_charge_e": 0.0, "guest_Hirshfeld_moment_muB": 0.0, "segregation_energy_eV": 0.11}}], "lowest_form": {"segregation_energy_eV": {"r²SCAN": -0.25, "PBEsol": -0.23, "RPBE": -0.23}, "agreement": "The methods agree on the sign. In r²SCAN, PBEsol and RPBE the interface binds the guest. They span 0.02 eV, or 8% of the largest."}, "cohesion": {"method": "The cell is parted between its two materials by 13 Å of vacuum, with a dipole correction, and relaxed. The change in the work of separation is the guest's energy on the faces less that in its lowest form at the interface (Rice and Wang's measure), so a positive one strengthens it and a negative one embrittles it. This is ideal brittle parting, with no plasticity, and it matters only as far as the guest gathers there. r²SCAN relaxed 4 of the potential's forms on the faces. The two materials stay joined at the cell's second interface.", "lab_check": "This sort missed its lab check, of the sign of a guest's effect on adhesion. With the guest in the lowest form that counted on either face, r²SCAN (in some cases r²SCAN+rVV10) had the right sign in 12 of 13 cases where it lowers a measured adhesion, and in 6 of 11 where it raises one (3 of 11 before we found values on oxides' faces unsound, and stopped counting them). With the guest kept on the wire's face those were 9 of 13 and 9 of 11. Most of the measurements are loose, and a bare face can be far more reactive than a real one.", "doubts": ["Some of these results are doubtful; see the notes after them."], "with_the_guest_on_the_face_of_the_wire": {"form": "in place of Ir, 2.2 Å beneath the outermost plane of the face of Ir", "r²SCAN": {"site_without_the_guest": {"neighbours": "12 Ir at a mean 2.71 Å", "Voronoi_volume_A3": 14.0}, "guest_to_neighbours_A": {"Ir": [2.65, 2.65, 2.65, 2.67, 2.67, 2.67, 2.72, 2.72, 2.72, 2.72, 2.72, 2.72]}, "guest_Voronoi_volume_A3": 13.7, "largest_move_of_the_host_A": 0.05, "guest_Bader_charge_e": 0.44, "guest_Hirshfeld_moment_muB": 0.78, "change_in_work_function_eV": -0.02, "segregation_energy_eV": -0.27}, "PBEsol": {"guest_Hirshfeld_moment_muB": 0.0}, "RPBE": {"guest_Hirshfeld_moment_muB": 0.0}, "change_in_work_of_separation_eV_per_guest": {"r²SCAN": -0.03, "PBEsol": 0.04, "RPBE": 0.02}}, "with_the_guest_on_the_face_of_the_other_material": {"form": "added, 1.7 Å beyond the outermost plane of the face of TiN", "r²SCAN": {"guest_to_neighbours_A": {"Ti": [2.42, 2.42, 2.42], "N": [3.34, 3.34, 3.35]}, "largest_move_of_the_host_A": 0.04, "guest_Bader_charge_e": -0.92, "guest_Hirshfeld_moment_muB": 0.53, "change_in_work_function_eV": -0.2}, "PBEsol": {"guest_Hirshfeld_moment_muB": 0.22}, "RPBE": {"guest_Hirshfeld_moment_muB": 0.36}}, "notes_on_the_results": {"doubts": ["In r²SCAN, PBEsol and RPBE, on the faces, the cell without the guest is magnetic, and the guest can change its moments.", "The clean Ir parts more easily within itself, so this isn't where the joint would break, and its own atoms may also gain by staying on the other face."]}}, "structure": {"about": "The lowest form at the interface, relaxed in r²SCAN, in Å, from the guest outwards. The interface is normal to z.", "cell": [[10.875, 0.0, 0.0], [-5.437, 9.418, 0.0], [5.437, -3.139, 22.777]], "atoms": "Ni 0.00 0.00 0.00; Ir -1.35 0.79 -2.10; Ir 0.00 -1.57 -2.10; Ir 1.37 0.78 -2.10; Ir 1.27 -0.79 2.19; Ir 0.05 1.50 2.19; Ir -1.33 -0.70 2.20; Ir -1.39 -2.34 0.08; Ir -1.32 2.38 0.08; Ir 2.73 -0.04 0.08; Ir -2.74 0.03 0.08; Ir 1.40 2.36 0.08; Ir 1.35 -2.39 0.08; Ir -2.72 -1.56 -2.11; Ir 0.02 3.14 -2.11; Ir 2.72 -1.59 -2.11; Ir 2.74 1.49 2.36; Ir -2.66 1.63 2.37; Ir -0.08 -3.12 2.37; Ir -1.36 -0.78 -4.31; Ir 0.01 1.57 -4.31; Ir 1.37 -0.80 -4.31; Ir -2.71 3.14 -2.11; Ir -1.36 -3.92 -2.11; Ir 4.08 0.78 -2.11; Ir -4.08 0.79 -2.11; Ir 2.74 3.14 -2.11; Ir 1.36 -3.94 -2.11; Ir -4.06 2.38 0.12; Ir -0.02 -4.71 0.12; Ir 4.10 2.33 0.12; Ir 4.08 -2.38 0.12; Ir 4.03 -0.84 2.39; Ir -2.74 -3.07 2.39; Ir -1.28 3.91 2.39; Ir 2.68 -3.18 2.40; Ir 1.42 3.91 2.40; Ir -4.09 -0.72 2.40; Ti -0.53 1.74 4.54; Ti -1.24 -1.36 4.54; Ti 1.80 -0.43 4.54; Ir -2.71 1.59 -4.31; Ir -0.01 -3.15 -4.31; Ir 2.74 1.55 -4.31; Ir 5.43 -0.01 0.12; Ir 2.74 -4.71 0.12; Ti -3.38 0.90 4.57; Ti 2.50 2.46 4.57; Ti 0.91 -3.40 4.57; N 1.23 1.23 5.66; N -1.67 0.42 5.67; N 0.47 -1.69 5.67; Ir -4.07 -0.79 -4.32; Ir 1.37 3.92 -4.32; Ir 2.72 -3.14 -4.32; Ir -1.35 3.94 -4.32; Ir -2.73 -3.15 -4.32; Ir 4.09 -0.80 -4.32; Ir 5.43 -1.57 -2.10; Ir 4.09 -3.93 -2.10; Ir -5.41 1.59 2.43; Ir -4.10 3.94 2.43; Ir 0.01 0.00 -6.48; Ti -2.55 3.86 4.56; Ti -2.07 -4.16 4.56; Ti 4.65 0.27 4.56; Ti 3.82 -2.64 4.57; Ir -5.43 3.14 -2.11; N -0.85 3.38 5.74; N -2.50 -2.45 5.74; N 3.38 -0.97 5.74; Ir 5.44 -3.14 2.43; Ti 0.01 -0.01 6.86; Ir -2.72 0.04 -6.52; Ir 1.41 2.33 -6.52; Ir -1.33 2.39 -6.52; Ir -1.40 -2.36 -6.51; Ir 1.33 -2.38 -6.52; Ir 2.75 -0.04 -6.51; Ir -5.42 1.57 -4.33; Ir -4.08 3.93 -4.33; Ir 6.78 -2.34 0.12; Ir 5.47 -4.70 0.12; N -3.77 2.62 5.72; N 4.17 1.94 5.72; N -0.38 -4.59 5.72; N 2.55 -3.87 5.76; Ti 0.83 2.89 6.92; Ti -2.92 -0.74 6.92; Ti -2.09 2.15 6.93; Ti 2.11 -2.18 6.92; Ti 2.93 0.73 6.92; Ti -0.81 -2.91 6.93; Ir 5.44 -3.14 -4.33; Ti -5.43 3.13 4.58; Ir -4.07 2.37 -6.53; Ir 0.03 4.71 -6.55; Ir -4.09 -2.34 -6.55; Ir 4.07 -2.38 -6.55; Ir 6.81 -3.92 -2.10; Ir -6.79 3.89 2.42; N -0.41 1.68 8.14; N -1.24 -1.21 8.15; N 1.68 -0.49 8.15; Ti 6.70 -2.00 4.57; Ir -5.42 0.01 -6.55; N 6.27 -0.28 5.76; Ir -2.73 4.71 -6.55; N 5.45 -3.15 5.78; Ti 5.02 -1.46 6.94; Ti -5.03 1.43 6.95; Ti 3.77 3.63 6.95; Ti 1.27 -5.09 6.95; Ir -1.29 0.83 -8.68; Ir 1.38 0.70 -8.68; Ir -0.06 -1.55 -8.68; Ti 5.82 -4.81 4.57; N -3.34 0.95 8.16; N 2.51 2.42 8.16; N 0.86 -3.39 8.16; Ir -6.80 3.91 -4.33; Ti 4.20 -4.36 6.94; Ir 0.10 3.13 -8.81; Ir -2.75 -1.49 -8.81; Ir 2.68 -1.65 -8.81; N 4.59 0.23 8.18; N 3.77 -2.67 8.19; Ir 8.16 -4.69 0.12; Ti -1.67 0.47 9.40; Ti 1.26 1.20 9.40; Ti 0.43 -1.70 9.40; Ir -6.77 2.34 -6.53; Ir -5.45 4.70 -6.53; Ir -4.02 0.83 -8.82; Ir -2.66 3.17 -8.82; Ti -0.82 3.36 9.42; Ti -2.50 -2.41 9.42; Ti 3.34 -0.98 9.42; N -5.43 3.13 8.17; N 2.94 -5.58 8.18; Ti -3.76 2.63 9.39; Ti 4.18 1.93 9.39; Ti -0.40 -4.59 9.39; Ti 2.52 -3.89 9.41; Ir -1.32 5.47 -8.87; Ir -5.46 -1.59 -8.87; N 0.01 -0.01 10.56; Ti 7.12 -3.62 6.94; N 6.70 -1.94 8.19; N 7.52 -5.29 5.75; Ir -5.43 3.13 -8.86; N -2.07 2.13 10.59; N -0.81 -2.87 10.59; N 2.90 0.72 10.59; N -2.92 -0.70 10.60; N 0.87 2.88 10.60; N 2.08 -2.19 10.60; Ir -6.78 0.72 -8.82; Ti -1.77 0.39 -11.01; Ti 1.24 1.34 -11.01; Ti 0.56 -1.74 -11.01; N 5.87 -4.84 8.19; Ir -4.14 5.50 -8.82; Ti 6.27 -0.24 9.41; Ti 5.45 -3.15 9.46; Ir -8.14 4.69 -6.55; Ti -0.90 3.38 -11.01; Ti -2.47 -2.48 -11.01; Ti 3.39 -0.92 -11.01; N 4.97 -1.47 10.65; N 1.28 -5.10 10.62; Ti -4.62 -0.29 -11.00; Ti -3.81 2.62 -11.00; N 5.83 1.44 10.62; N 4.23 -4.39 10.65; Ir -8.12 3.06 -8.82; Ir -6.85 5.51 -8.82; Ti -2.87 5.54 -11.00; Ti 5.45 -3.15 -11.02; N 8.80 -4.10 8.18; Ti -6.68 1.98 -11.00; Ti 7.55 -5.31 9.41; N 7.13 -3.57 10.65; Ti -5.80 4.79 -11.00; Ir -9.51 5.52 -8.87; Ti -8.79 4.15 -11.00; N 9.22 -5.77 10.62"}, "run_times": ["relaxations with the learned potential PET-MAD, which propose the guest's sites, 3 runs (108 to 187 atoms): 99 to 179 s each on 16 vCPUs (AMD EPYC, Intel Xeon).", "r²SCAN relaxation (108 atoms): 135 s on 8 vCPUs (AMD EPYC).", "r²SCAN relaxation, 7 runs (108 to 188 atoms): 17 to 72 s each on one H100.", "r²SCAN single point, with a search for lower electronic states, in the DFT code (108 atoms): 302 s on 16 vCPUs (AMD EPYC).", "r²SCAN single point, with a search for lower electronic states, in the DFT code, 5 runs (108 to 188 atoms): 31 to 398 s each on one H100.", "PBEsol stresses of the perfect crystal, for its lattice, in the DFT code (1 atoms): 5 s on 16 vCPUs (AMD EPYC).", "PBEsol single point, with a search for lower electronic states, in the DFT code (108 atoms): 304 s on 16 vCPUs (Intel Xeon 6975P-C).", "PBEsol single point, with a search for lower electronic states, in the DFT code, 3 runs (108 to 187 atoms): 21 to 77 s each on one H200.", "RPBE stresses of the perfect crystal, for its lattice, in the DFT code (1 atoms): 5 s on 16 vCPUs (AMD EPYC).", "RPBE single point, with a search for lower electronic states, in the DFT code (108 atoms): 351 s on 16 vCPUs (Intel Xeon 6975P-C).", "RPBE single point, with a search for lower electronic states, in the DFT code, 3 runs (108 to 187 atoms): 22 to 76 s each on one H200.", "r²SCAN relaxation, 2 runs (187 atoms): 16 to 57 s each on one H200.", "r²SCAN relaxation, 8 runs (187 atoms): 343 to 2,077 s each on 16 vCPUs (AMD EPYC, AMD EPYC 9755, Intel Xeon, Intel Xeon 6975P-C).", "r²SCAN single point, with a search for lower electronic states, in the DFT code (187 atoms): 132 s on one H200.", "r²SCAN single point, with a search for lower electronic states, in the DFT code, in which at least one calculation stopped for want of memory: 115 s on 32 vCPUs (AMD EPYC).", "r²SCAN single point, with a search for lower electronic states, in the DFT code, 6 runs (187 atoms): 814 to 1,877 s each on 32 vCPUs (AMD EPYC, AMD EPYC 9755, Intel Xeon).", "PBEsol single point, with a search for lower electronic states, in the DFT code, 3 runs (187 to 188 atoms): 62 to 78 s each on one H100.", "RPBE single point, with a search for lower electronic states, in the DFT code, 3 runs (187 to 188 atoms): 51 to 75 s each on one H100."]}